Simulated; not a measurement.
{"formula": "Ti4NbNi5Sn5", "space_group": "R3m", "property": "relaxed structure and formation energy", "method": {"name": "r²SCAN", "program": "dft", "known_error": "On alloys and other crystals with few anions or none in our tests, it missed measured formation enthalpies by 0.05 eV per atom and volumes by 1.5% on average. Its competing phases and elements may have used any of our builds. Put on one zero, their energies agreed within 0.13 meV per atom in nine of ten, but about one magnetic run in fifty ended in another state."}, "notes": ["A learned potential took the relaxation's first steps, and DFT finished it. No distortion of lower symmetry was looked for, except any that an order of spins or orbitals brings, so the crystal may be unstable against one.", "The values with spin–orbit coupling rest on a further run, with no atom moved. All the others leave it out.", "The hull is built from a list of measured and predicted phases of these elements, in the same method. Most of those were relaxed by a learned potential and then loosely by DFT, which in a few left the potential's cell as it was.", "In our tests the cohesive energies of 22 transition metals missed by 0.4 eV per atom on average, and a compound carries its elements' errors in proportion.", "The states at the Fermi level are averaged over about 0.1 eV.", "A label such as Ti1 counts that element's sites, in the structure's order.", "Our list of phases has no other structure of this formula, so none was compared.", "r²SCAN puts grey tin, the reference for Sn, about 0.1 eV per atom too far below white tin, the metal (against the real difference in Mehl et al., arXiv:2010.07168). So a metal's formation energy can be about 0.1 eV too high for each Sn atom, as our fit to measured intermetallics also finds, with a wide scatter. That changes its energy above the hull only where elemental Sn is a competing phase."], "structure": {"cell": {"a": 4.183, "c": 51.289}, "sites": [["Ti", "3a", 0, 0, 0], ["Ti", "3a", 0, 0, 0.1988], ["Ti", "3a", 0, 0, 0.3997], ["Ti", "3a", 0, 0, 0.7993], ["Nb", "3a", 0, 0, 0.599], ["Ni", "3a", 0, 0, 0.1494], ["Ni", "3a", 0, 0, 0.3498], ["Ni", "3a", 0, 0, 0.5491], ["Ni", "3a", 0, 0, 0.7496], ["Ni", "3a", 0, 0, 0.949], ["Sn", "3a", 0, 0, 0.0995], ["Sn", "3a", 0, 0, 0.3002], ["Sn", "3a", 0, 0, 0.4991], ["Sn", "3a", 0, 0, 0.6998], ["Sn", "3a", 0, 0, 0.8983]], "relaxed_in": "r²SCAN", "before_relaxation": {"source": "a guess, made by putting other elements into another crystal's structure, and relaxing or resizing it with learned potentials", "space_group": "R3m", "cell": {"a": 4.185, "c": 51.342}, "sites": [["Ti", "3a", 0, 0, 0], ["Ti", "3a", 0, 0, 0.1974], ["Ti", "3a", 0, 0, 0.3991], ["Ti", "3a", 0, 0, 0.7985], ["Nb", "3a", 0, 0, 0.598], ["Ni", "3a", 0, 0, 0.1487], ["Ni", "3a", 0, 0, 0.3488], ["Ni", "3a", 0, 0, 0.5485], ["Ni", "3a", 0, 0, 0.7489], ["Ni", "3a", 0, 0, 0.948], ["Sn", "3a", 0, 0, 0.0988], ["Sn", "3a", 0, 0, 0.2995], ["Sn", "3a", 0, 0, 0.4982], ["Sn", "3a", 0, 0, 0.6993], ["Sn", "3a", 0, 0, 0.8973]]}}, "values": {"formation_energy_eV_per_atom": -0.512, "energy_above_hull_meV_per_atom": 10, "cohesive_energy_eV_per_atom": 4.83, "band_gap_eV": 0.0, "states_at_fermi_level_per_eV_per_atom": 0.3, "unenhanced_sommerfeld_coefficient_mJ_per_K2_per_mol_of_atoms": 0.72, "density_g_per_cm3": 7.51, "volume_Å3_per_atom": 17.27, "magnetic_order": "none", "formation_energy_with_spin_orbit_eV_per_atom": -0.512, "band_gap_with_spin_orbit_eV": 0.0, "states_at_fermi_level_with_spin_orbit_per_eV_per_atom": 0.3, "dimensions_of_bonding": 3, "is_polar": true, "nearest_neighbours_Å": {"Ti–Ni": 2.53, "Ni–Sn": 2.54, "Nb–Ni": 2.56}, "neighbours": {"Ti1, Ti2, Ti3 and Ti4": "4 Ni at 2.53 to 2.62 Å and 6 Sn at 2.95 Å", "Nb": "4 Ni at 2.56 Å and 6 Sn (3 at 2.98 and 3 at 3.00 Å)", "Ni1, Ni2 and Ni4": "4 Ti at 2.53 to 2.56 Å and 4 Sn at 2.54 to 2.56 Å", "Ni3": "4 Sn (3 at 2.55 and 1 at 2.57 Å), 1 Nb at 2.56 Å and 3 Ti at 2.57 Å", "Ni5": "3 Nb at 2.56 Å, 4 Sn (3 at 2.58 and 1 at 2.60 Å) and 1 Ti at 2.62 Å", "Sn1, Sn3 and Sn4": "4 Ni at 2.55 to 2.57 Å and 6 Ti at 2.95 Å", "Sn2 and Sn5": "4 Ni at 2.54 to 2.60 Å, 3 Ti at 2.95 Å and 3 Nb at 2.98 to 3.00 Å"}, "lowest_mixture_of_other_formulas": [{"formula": "TiNiSn", "space_group": "F-43m", "share_of_atoms": 0.8, "formation_energy_eV_per_atom": -0.581, "structure_is_from": "the Materials Project"}, {"formula": "Nb4Ni5Sn5", "space_group": "I-4", "share_of_atoms": 0.172, "formation_energy_eV_per_atom": -0.295, "structure_is_from": "OQMD"}, {"formula": "Nb3Sn", "space_group": "Pm-3n", "share_of_atoms": 0.021, "formation_energy_eV_per_atom": -0.226, "structure_is_from": "the Materials Project"}, {"formula": "NbNi3", "space_group": "Pmmn", "share_of_atoms": 0.007, "formation_energy_eV_per_atom": -0.281, "structure_is_from": "the Materials Project"}], "energy_above_that_mixture_meV_per_atom": 10}, "notes_on_the_results": {"notes": ["The formation energy is relative to ω-Ti (lower in r²SCAN than its usual form), bcc Nb, ferromagnetic fcc Ni and grey Sn.", "The relaxed crystal is itself among the listed phases, one built by analogy with a form of ScTi₄Ni₅Sn₅.", "No lower state came from starting with parallel spins.", "Its Fermi level lies about 0.4 eV above a gap of about 0.4 eV, with 1 electron between them for every 15 atoms."]}, "run_times": {"relaxation_and_ground_state": ["The learned potential PET-OMat, first guess at the structure, which DFT may not use (15 atoms): 11 s on 4 vCPUs (AMD EPYC).", "r²SCAN single point, 3 runs (15 atoms): from 27 s (169 k-points, light settings) to 69 s (49 k-points, spin-polarised) on 4 vCPUs (Intel Xeon), summing to 2.5 min.", "r²SCAN single point, 2 runs (15 atoms, 169 k-points, spin-polarised, light settings): 14 to 21 s each on 16 vCPUs (Intel Xeon).", "r²SCAN relaxation (15 atoms, 196 k-points, 5 steps): 21 s on 16 vCPUs (Intel Xeon).", "r²SCAN single point with band energies (15 atoms, 200 k-points, bands at 111 k-points): 40 s on 16 vCPUs (Intel Xeon).", "r²SCAN single point with density of states (15 atoms, 100 k-points, 800-point k-mesh for the density of states): 11 s on 16 vCPUs (AMD EPYC).", "r²SCAN+SOC single point with density of states (15 atoms, 100 k-points, 800-point k-mesh for the density of states): 36 s on 16 vCPUs (AMD EPYC).", "Together these used 49 vCPU-minutes."]}}